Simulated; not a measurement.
{"formula": "YMgZn11", "space_group": "C2/m", "property": "optical response and colour of a metal", "method": {"name": "r²SCAN", "program": "dft", "known_error": "In our tests on 21 metals, its reflectance near 633 nm missed the measured one by 4 percentage points in the median, but by 19 to 28 in copper, TiN and AuAl₂, and in an earlier test by 38 in VN."}, "notes": ["The spectrum is that of independent particles, without local fields or spin–orbit coupling. The free electrons' damping isn't calculated, but taken as 0.1 eV. The transitions between bands are smeared by 0.1 eV, and their lifetimes, which would smooth peaks and dips, are left out.", "A reflectance is a flat surface's at normal incidence, and the colour is that of its mirror reflection in daylight. They and ε are means over polarisations. The film is free-standing and has that mean ε, and the sunlight is AM1.5G. The sphere is far smaller than the wavelength, and a value for a range is a mean over photon energy.", "The lowest plasmon is taken as the first energy at which ε₁ rises through zero with an ε₂ under 2, or under 5 if that zero is sharp. The strongest peak of energy loss can lie far higher. Over 8 eV ε₁ often grazes zero, so the plasmon can be many eV wide, and another zero could have counted. Its energy hasn't been tested against measurement."], "values": {"unscreened_plasma_energy_of_free_electrons_eV": 5.49, "least_unscreened_plasma_energy_over_polarisations_eV": 4.73, "polarisation_of_plasmon_and_onset": "in the direction in which the crystal conducts best", "lowest_plasmon_eV": 12.26, "interband_onset_eV": null, "reflectance_percent": {"450 nm": 71, "550 nm": 70, "633 nm": 67, "650 nm": 66}, "permittivity_at_633_nm": {"ε1": -6.7, "ε2": 41}, "interband_ε2": {"0.5 eV": 73, "0.75 eV": 58, "1 eV": 54, "1.25 eV": 37, "1.5 eV": 36, "2 eV": 40, "3 eV": 16, "5 eV": 3.9}, "plasmonic_quality_−ε1/ε2_at_633_nm": 0.16, "colour_CIELAB": {"L*": 87, "a*": -1, "b*": -1, "C*": 2}, "sunlight_absorbed_by_an_opaque_piece_percent": 30, "daylight_through_a_10_nm_film_percent": 10, "width_of_hyperbolic_range_eV": 0.0, "absorption_of_a_small_sphere_in_water_um2_per_um3": {"400 to 700 nm": 8.4, "700 to 1350 nm": 3.4}, "mean_interband_ε2_from_800_to_2500_nm": 50}, "structure": {"cell": {"a": 5.257, "b": 12.352, "c": 6.777, "beta": 112.39}, "sites": [["Y", "2a", 0, 0, 0], ["Mg", "2c", 0, 0, 0.5], ["Zn", "2d", 0, 0.5, 0.5], ["Zn", "4e", 0.25, 0.25, 0], ["Zn", "8j", 0.1014, 0.39, 0.214], ["Zn", "8j", 0.1856, 0.18, 0.3503]], "relaxed_in": "r²SCAN", "starting_structure": "a calculated one from the Alexandria database"}, "ground_state": {"method": "r²SCAN", "program": "dft", "energy_above_hull_meV_per_atom": 60, "magnetic_order": "none"}, "notes_on_the_results": {"notes": ["The free electrons' plasma energy is 5.49 eV (6.6 along a, 4.9 perpendicular to the ab plane and 4.7 along b). The plasmon is given for light polarised in the direction in which the crystal conducts best. With the transitions between bands, the lowest plasmon lies at 12.26 eV, where that polarisation's ε₁ rises through zero and ε₂, with the free electrons' part, is 0.67.", "For light polarised in the direction in which the crystal conducts best, the ε₂ of the transitions between bands is already over 1 at 0.3 eV, the lowest energy that is looked at, so no onset is given. A clear window, in which it stays under 1 just above the plasmon, is looked for only where the plasmon lies under 5 eV.", "The absorption of a small sphere of it in water has no strong, clear peak between 0.5 and 5 eV, but rises to 70 μm² per μm³ by 5 eV. The sphere's plasmon needs ε₁ near −3.5 and a small ε₂.", "From 1.27 eV to 1.58 eV, ε₁ is negative for one polarisation and positive for another, and that is the widest of several such stretches. But to count as hyperbolic it has to be larger in size than ε₂ in both, and no such range is 0.05 eV wide. Within that stretch it comes nearest at 1.36 eV, where ε is −16 + 30i at 12° from a and 3.3 + 42i at 34° from c."]}, "run_times": {"this_property": ["r²SCAN single point with independent-particle optics (13 atoms, 375 k-points, 146 bands, k·p interpolation between the k-points): 71 s on 16 vCPUs (AMD EPYC)."]}}